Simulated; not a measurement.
{"step": "Ir(Cp)* → Ir* + (Cp)*", "abbreviations": {"Cp": "cyclopentadienyl, C5H5"}, "face": "IrAl(110)", "about": "Part of a network of reactions for the thermal atomic layer deposition of IrAl on itself. The slab was cut from the crystal at rev-vdW-DF2's lattice (a = 3.006 Å), and is 6.5 Å thick, with its lowest 50% of atoms held and Al and Ir outermost. In rev-vdW-DF2 it had the lowest surface energy, by only 1 to 3%, of 8 endings of 5 low-index faces that aren't polar, each in its smallest cell, at chemical potentials midway between those of the film's equilibria with its two neighbouring solids. In rev-vdW-DF2's tests of this slab with Cl, CO and an adatom, a finer k-mesh than the energies' moved an energy of adsorption by up to 0.04 eV (2.2%), a wider cell (where the site was the same) by 0.02 eV (1.0%), and more held layers by 0.08 eV (4.1%), where the percentages are of those energies' mean size.", "method": "Plane-wave PAW DFT in our DFT code. rev-vdW-DF2 made the structures and vibrations, from starts that learned potentials proposed, and r²SCAN+rVV10, optB88-vdW and RPBE are single points on those structures. optB88-vdW is close kin to rev-vdW-DF2, so their agreement shows little, and RPBE has no dispersion, so it binds large fragments too weakly. A star marks what is adsorbed. Each fragment is alone in its cell on a clean face, where a film that grows is crowded and rough. Energies are electronic, with no zero-point energy unless they say so. The slab is Al32Ir32, with its lowest 32 atoms held, in a cell of 1.02 nm² by 25 Å, with a dipole correction. Its k-mesh is 2×2 shifted for structures and 3×3 for energies, which are extrapolated from a Gaussian smearing of 0.2 eV. Each energy had a search for lower electronic states. rev-vdW-DF2's also tested for a magnet, and the other methods have spin only where it found one. Wavenumbers are with the slab held still, so by the reduced mass the stretch of a bond to one of its atoms is too low, by up to about half where that atom is much the lighter. Reactants and products are each at their lowest found, and apart, from runs that aren't among those timed here. Atoms count as bonded within 1.22 times the sum of their covalent radii plus 0.1 Å, and hollows of different stacking aren't told apart.", "search": "The learned potential PET-MAD began 32 scans, and refined the lowest. Another learned potential climbed from 32 copies of the lowest tops. DFT tried 2 of the lowest paths, and a lower one may exist. Moves between sites and conformers are taken to be faster than the step. One calculator jumped between all these structures, which is the likely cause of any warning on its trajectory's energy.", "known_errors": ["Against 15 barriers of small molecules on Ru, Rh, Ir and NiAl, derived from measurements (three are those of functionals that match molecular beams, one of them RPBE), the mean absolute error was 0.41 eV (46% of the mean size) in rev-vdW-DF2, 0.50 (55%) in r²SCAN+rVV10, 0.35 (39%) in optB88-vdW and 0.16 (18%) in RPBE. On average rev-vdW-DF2 put the 7 from the gas 0.56 eV (77%) too low, the 5 splittings on the surface 0.29 eV (31%) too low and the 3 recombinations 0.28 eV (22%) too high. In rev-vdW-DF2, 29 differences between them of over 0.2 eV (0.87 on average) were 58% off, and 86% had the right sign. So rev-vdW-DF2 missed our pass mark (0.2 eV and 25%, with differences under 50% off and 85% right in sign). RPBE met it. Trends between faces are barely tested. No measured case had a halogen, a precursor or a large ligand, or was on Mo or a silicide.", "In all 26 whole reactions that were checked against tabulated enthalpies (of metal halides, carbonyls and RuO₄), all four methods put the way from the gaseous precursor to the film too far uphill, by a mean 1.6 to 1.9 eV a molecule (47% to 57% of the mean size). Their spread doesn't show this error, and how it's shared among the steps is unknown.", "A random 162 steps were searched again on PET-MAD alone, about three times as hard and from another seed. In rev-vdW-DF2 its top was over 0.1 eV lower (about 14% of a typical barrier) in 24, and that much higher in 11. Only 10 of the lower ones were converged saddles that lead to the products, and those were at most 0.5 eV lower.", "As a test of the program alone, VASP made r²SCAN+rVV10 single points on the same structures for 1099 steps of smaller fragments without spin. Its barriers differed from our DFT code's by a mean 0.004 eV (0.6% of their mean size), and by at most 0.03."], "outcome": "The top is a saddle that was converged on DFT's forces, with a negative curvature along its mode. DFT relaxations from its two sides gave the structures before and after it. Those could stop at 0.05 eV/Å, so either may be a shelf and no true minimum. It's the highest point of a path of several stages, not all of which DFT followed.", "top_above_the_reactants_eV": {"rev-vdW-DF2": 1.54, "r²SCAN+rVV10": 1.67, "optB88-vdW": 1.49, "RPBE": 1.93, "range": "0.44 eV, 27% of their mean size (0.18 eV without RPBE)"}, "reaction_energy_eV": {"rev-vdW-DF2": 1.02, "r²SCAN+rVV10": 1.15, "optB88-vdW": 1.03, "RPBE": 1.39, "range": "0.37 eV, 32% of their mean size (0.13 eV without RPBE)", "signs": "agree"}, "rates": {"about": "By transition-state theory, at kT/h over the highest in free energy of the top and the two sides, with no tunnelling, diffusion or count of equivalent paths. Where two fragments meet, a constant is per site, and is to be multiplied by both coverages. The adsorbate's atoms vibrate harmonically on a rigid slab, with imaginary modes and those under 50 cm⁻¹ raised to that, which understates the entropy of what is loosely bound.", "°C": [200, 300, 400], "forward": {"rev-vdW-DF2_zero_point_change_to_the_top_eV": -0.07, "rev-vdW-DF2_prefactor_over_the_top_at_300_°C_per_s": "8.4e+11", "log10_rate_constant_per_s": {"rev-vdW-DF2": [-3.8, -1.0, 0.9], "r²SCAN+rVV10": [-5.1, -2.1, 0.0], "optB88-vdW": [-3.2, -0.5, 1.3], "RPBE": [-7.9, -4.4, -1.9], "range": [4.7, 3.9, 3.2], "range_without_RPBE": [1.9, 1.6, 1.3]}}, "backward": {"rev-vdW-DF2_zero_point_change_to_the_top_eV": -0.05, "rev-vdW-DF2_prefactor_over_the_top_at_300_°C_per_s": "7.6e+12", "log10_rate_constant_per_s": {"rev-vdW-DF2": [7.7, 8.7, 9.3], "r²SCAN+rVV10": [7.8, 8.8, 9.4], "optB88-vdW": [8.5, 9.3, 9.8], "RPBE": [7.7, 8.6, 9.3], "range": [0.8, 0.7, 0.5], "range_without_RPBE": [0.8, 0.6, 0.5]}}}, "in_rev-vdW-DF2": {"apart": {"Ir(Cp)*": "Ir to 2 Al and 2 Ir", "Ir*": "Ir to 2 Al and 2 Ir", "(Cp)*": "C to 1 Ir (×3); C to 1 Al"}, "along_the_path": {"before": {"eV_against_the_top_on_the_structures_mesh": -0.72, "parting_Ir1–C4_Å": 2.24, "bonded": "Ir to 2 Al and 2 Ir; C to 1 Ir"}, "top": {"eV_against_the_top_on_the_structures_mesh": 0.0, "parting_Ir1–C4_Å": 2.97, "bonded": "Ir to 2 Al and 2 Ir; C to 1 Ir; C to 1 Al (×2)"}, "after": {"eV_against_the_top_on_the_structures_mesh": -0.51, "parting_Ir1–C4_Å": 3.61, "bonded": "Ir to 2 Al and 2 Ir; C to 1 Al; C to 1 Ir (×3)"}}, "at_the_top": {"bonds_to_the_slab_Å": {"Ir1–Al(s)": [2.32, 2.35], "Ir1–Ir(s)": [2.68, 2.69], "C6–Ir(s)": [2.25], "C8–Al(s)": [2.53], "C10–Al(s)": [2.53]}, "own_bonds_Å": {"C2–C4": 1.39, "C4–C6": 1.46, "C6–C8": 1.48, "C2–C10": 1.42, "C8–C10": 1.42}, "bader_charge_e": -1.46, "bader_charges_e": {"Ir1": -1.13, "C2": -0.03, "C4": -0.07, "C6": -0.1, "C8": -0.21, "C10": -0.16}, "work_function_eV": {"clean": 5.22, "with_it": 4.52}, "d_band_centre_of_the_bonded_atoms_when_clean_eV": -1.69, "largest_move_of_a_slab_atom_Å": 0.27, "wavenumbers_cm-1": "32i 69 87 113 126 147 151 199 274 561 589 686 721 757 787 801 828 868 936 987 1024 1048 1069 1215 1271 1321 1371 1425 2886 3007 3033 3116 3129", "structure_Å": "Ir1 0.00 0.00 1.47; C2 1.94 2.58 2.93; H3 2.47 1.73 3.35; C4 0.58 2.66 2.67; H5 -0.19 1.95 3.00; C6 0.27 3.94 2.04; H7 -0.63 4.47 2.35; C8 1.55 4.67 2.04; H9 1.61 5.78 2.09; C10 2.56 3.80 2.54; H11 3.61 4.06 2.67; Al(s) -1.02 -1.51 -0.01; Al(s) 0.96 1.38 -0.13; Ir(s) -1.77 1.14 -0.18; Ir(s) 1.70 -1.25 -0.19; Ir(s) -0.06 3.73 -0.18; Al(s) 2.66 3.65 0.01"}}, "run_times": ["a search for a fragment's poses with the learned potential PET-MAD (75 atoms): 428 s on 16 vCPUs (Intel Xeon).", "a search for a step's saddles with the learned potential PET-MAD (75 atoms): 1,243 s on 16 vCPUs (AMD EPYC).", "rev-vdW-DF2 search for a saddle and its ends in our DFT code, with the learned potential PET-MAD choosing the steps (75 atoms): 636 s on 16 vCPUs (AMD EPYC).", "rev-vdW-DF2 relaxation of a slab in our DFT code (64 atoms): 18 s on 16 vCPUs (AMD EPYC).", "rev-vdW-DF2 single point on a slab in our DFT code, with a search for lower electronic states, 3 runs (64 to 75 atoms): 13 to 266 s each on 16 vCPUs (AMD EPYC, Intel Xeon).", "r²SCAN+rVV10 single point on a slab in our DFT code, with a search for lower electronic states, 2 runs (64 to 75 atoms): 71 to 79 s each on 16 vCPUs (AMD EPYC).", "optB88-vdW single point on a slab in our DFT code, with a search for lower electronic states, 2 runs (64 to 75 atoms): 30 to 42 s each on 16 vCPUs (AMD EPYC).", "RPBE single point on a slab in our DFT code, with a search for lower electronic states, 2 runs (64 to 75 atoms): 19 to 46 s each on 16 vCPUs (AMD EPYC).", "searches for saddles and their ends with a learned potential, and not DFT (75 atoms): 23 s on one shared H100.", "rev-vdW-DF2 force constants of an adsorbate by finite differences in our DFT code, 2 runs (75 atoms): 311 to 340 s each on 16 vCPUs (AMD EPYC)."]}